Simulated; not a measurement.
{"formula": "LaAlO3", "space_group": "I4/mcm", "property": "orbital make-up of the electronic states", "method": {"name": "r²SCAN, with Löwdin's projections of the states", "program": "our DFT code", "known_error": "In our tests on 61 crystals, our DFT code and VASP agreed within 0.05 eV on a centre and 1 point on a share nine times in ten, but another choice of orbitals often changes a share by 10 to 60% of itself, and typically moves a centre by 0.1 eV, or by 0.3 for an early metal's d and 0.7 for a metal's p."}, "notes": ["Our DFT code projects the states on free atoms' orbitals, made orthogonal by Löwdin's method, and our own script averages over energy, so counts and shares are approximate.", "A shell's centre is the mean energy of the middle 80% of its filled states, over all its element's atoms, and its marks are the means around their 10% and 90% points. Its count includes its share of the bonds, so a formally empty shell has one too.", "What a shell has below the lowest energy that is counted, as in the 2s bands of N, O and F, is left out, so its count can be short.", "Energies are from the valence-band top, and states are counted down to −12 eV. A shell may have gaps between its marks, so its centre is a mean and needn't be a level. Weight in a distant band can pull a mark far out, and the centre too.", "The shares of the highest filled and the lowest empty state are means over any states that are degenerate with them. Those within 0.3 eV can differ, since a flatter band nearby can outweigh that state.", "The rest of the states lies in shells that aren't named, such as most elements' outer s, or in no orbital, as between the atoms. Most metals' empty p shells aren't projected on, so their neighbours' counts and shares take in part of that weight.", "The d shell of La is wide enough to take in part of the neighbours' states, so its weight in the filled states can be too high.", "The f shell of La is empty in the free atom, so its count is mixed in from other states, and its weight in the filled states depends much on the projection.", "r²SCAN puts the empty f levels of La too low, so their share of the lowest empty states can be too high.", "The remaining notes are on the crystal's structure and ground state.", "A measured crystal that otherwise matches it is reported with a distortion to a lower symmetry, which the calculated one lacks.", "The gap in r²SCAN is typically 20 to 30% too narrow, by our tests."], "structure": {"cell": {"a": 5.353, "c": 7.608}, "sites": [["La", "4b", 0, 0.5, 0.25], ["Al", "4c", 0, 0, 0], ["O", "4a", 0, 0, 0.25], ["O", "8h", 0.225, 0.725, 0]], "relaxed_in": "r²SCAN", "starting_structure": "a calculated one from the Materials Project"}, "values": {"filled_shells": {"La 5d": {"electrons_per_atom": 1.1, "centre_eV": -2.6, "lower_mark_eV": -4.7, "upper_mark_eV": -0.9}, "La 4f": {"electrons_per_atom": 0.2, "centre_eV": -1.64, "lower_mark_eV": -4.1, "upper_mark_eV": -0.5}, "Al 3p": {"electrons_per_atom": 0.6, "centre_eV": -3.92, "lower_mark_eV": -5.5, "upper_mark_eV": -1.9}, "O 2p": {"electrons_per_atom": 5.0, "centre_eV": -2.18, "lower_mark_eV": -4.8, "upper_mark_eV": -0.5}}, "shares_within_0.3_eV_of_the_valence_band_top_percent": {"O 2p": 94, "La 5d": 2, "La 4f": 1, "the rest": 2}, "shares_within_0.3_eV_of_the_conduction_band_bottom_percent": {"La 5d": 85, "La 4f": 6, "O 2p": 2, "the rest": 7}, "shares_of_the_highest_filled_state_percent": {"O 2p": 94, "La 5d": 4, "La 4f": 1, "the rest": 1}, "shares_of_the_lowest_empty_state_percent": {"La 5d": 92, "O 2p": 1, "the rest": 7}}, "ground_state": {"method": "r²SCAN", "program": "our DFT code", "energy_above_hull_meV_per_atom": 0, "magnetic_order": "none"}, "run_times": {"this_property": ["Our DFT code, r²SCAN single point with density of states (10 atoms, 7×7×7 k-mesh, 15×15×15 k-mesh for the density of states): 10 s on 16 vCPUs (AMD EPYC)."]}}